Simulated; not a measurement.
{"formula": "Zr2Ni", "space_group": "Pnma", "property": "electric field gradients and quadrupole couplings", "method": {"name": "r²SCAN", "program": "our DFT code", "known_error": "In our tests on 74 crystals, 83 quadrupole couplings of various elements lay typically 10% from the measured ones, and within 25% four times in five, though small ones can be far off."}, "notes": ["The gradients are for atoms at rest. Vzz is the tensor's principal value of largest size. A coupling is the size of eQVzz/h, for the isotope's tabulated quadrupole moment Q (Stone, IAEA, INDC(NDS)-0833, 2021). A site's number counts its element's sites in the structure's order.", "The gradient at Ni is less sure than the known error says. In our repeats of gradients over 0.3 × 10²¹ V/m² that passed our other checks, our DFT code's and VASP's sizes differed by over a quarter at 17 of 48 sites of Ni and 12 of 44 of Ir, against 4% of all others."], "caution": "Some of these results are doubtful; see the notes after them.", "values": {"sites": {"Zr1": {"Vzz_1e21_V_per_m2": -3.13, "asymmetry": 0.61, "isotope": "91Zr", "quadrupole_coupling_size_MHz": 13.3, "highest_NQR_line_MHz": 3.76}, "Zr2": {"Vzz_1e21_V_per_m2": -1.09, "asymmetry": 0.57, "isotope": "91Zr", "quadrupole_coupling_size_MHz": 4.64, "highest_NQR_line_MHz": 1.32}, "Ni": {"Vzz_1e21_V_per_m2": 2.84, "asymmetry": 0.82, "Vzz_axis": "at 23° to its shortest bond (to Zr)", "isotope": "61Ni", "quadrupole_coupling_size_MHz": 11.1, "highest_NQR_line_MHz": 6.16}}}, "structure": {"cell": {"a": 6.979, "b": 4.423, "c": 7.394}, "sites": [["Zr", "4c", 0.0295, 0.25, 0.1625], ["Zr", "4c", 0.1466, 0.25, 0.5912], ["Ni", "4c", 0.2782, 0.25, 0.9117]], "relaxed_in": "r²SCAN", "starting_structure": "a calculated one from the Alexandria database"}, "ground_state": {"method": "r²SCAN", "program": "our DFT code", "energy_above_hull_meV_per_atom": 34, "magnetic_order": "none"}, "notes_on_the_results": {"notes": ["By Löwdin's projections, Ni's d orbitals hold 8.76 electrons, and dxy + dx²−y² − (dxz + dyz)/2 − dz² is +0.04, with z along the axis of Vzz. These counts move charge from anions to cations, so they compare only between sites with like neighbours, and to about 0.03 electron. A positive imbalance makes Vzz more positive, but uneven p orbitals, which aren't counted, often outweigh it.", "At Zr1 and Zr2, a coarser mesh of k-points may change the gradient by up to a quarter, or by 0.04 × 10²¹ V/m² where it is small.", "Where the asymmetry is near 1, Vzz's sign and axis say little.", "The remaining notes are on the crystal's structure and ground state.", "The crystal lies 34 meV per atom above another structure of this formula, a measured one (COD 1539772) in space group I4/mcm."]}, "run_times": {"this_property": ["Our DFT code, r²SCAN single point with electric field gradients, 2 runs (12 atoms): 16 s (840 k-points) and 17 s (400 k-points) on 16 vCPUs (Intel Xeon).", "Our DFT code, r²SCAN single point (12 atoms, 400 k-points): 20 s on 16 vCPUs (Intel Xeon).", "Together these used 14 vCPU-minutes."]}}